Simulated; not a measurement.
{"formula": "Sr2InTaO6", "space_group": "P2_1/c", "property": "relaxed structure and formation energy", "method": {"name": "r²SCAN", "program": "dft", "known_error": "On oxides and halides in our tests, it missed measured formation enthalpies by 0.07 eV per atom and volumes by 1% on average. Its competing phases and elements may have used one too. Put on one zero, their energies agreed within 0.13 meV per atom in nine of ten, but about one magnetic run in fifty ended in another state."}, "notes": ["A learned potential took the relaxation's first steps, and DFT finished it. No distortion of lower symmetry was looked for, except any that an order of spins or orbitals brings, so the crystal may be unstable against one.", "The values with spin–orbit coupling rest on a further run, with no atom moved. All the others leave it out.", "The hull is built from a list of measured and predicted phases of these elements, in the same method. Most of those were relaxed by a learned potential and then loosely by DFT, which in a few left the potential's cell as it was.", "In our tests the cohesive energies of 22 transition metals missed by 0.4 eV per atom on average, and a compound carries its elements' errors in proportion.", "A label such as O1 counts that element's sites, in the structure's order.", "In a wide-gap oxide of Ti, V, Nb, Ta, Mo or W, the gap in r²SCAN is typically 0 to 15% below the measured edge of absorption, by our tests."], "values": {"formation_energy_eV_per_atom": -2.977, "energy_above_hull_meV_per_atom": 0, "cohesive_energy_eV_per_atom": 6.08, "band_gap_eV": 4.79, "gap_is_direct": false, "least_direct_gap_eV": 4.93, "density_g_per_cm3": 7.01, "volume_Å3_per_atom": 13.42, "magnetic_order": "none", "formation_energy_with_spin_orbit_eV_per_atom": -2.975, "band_gap_with_spin_orbit_eV": 4.76, "least_direct_gap_with_spin_orbit_eV": 4.87, "dimensions_of_bonding": 3, "is_polar": false, "nearest_neighbours_Å": {"Ta–O": 1.99, "In–O": 2.15, "Sr–O": 2.52}, "neighbours": {"Sr": "10 O at 2.52 to 3.24 Å [2 more O at 3.37 to 3.39 Å]", "In": "6 O (4 at 2.15 and 2 at 2.16 Å) [InO₆ octahedron]", "Ta": "6 O at 1.99 Å [TaO₆ octahedron]", "O1": "1 Ta at 1.99 Å, 1 In at 2.15 Å (Ta–O–In 157°) and 4 Sr (2 at 2.52 to 2.66 and 2 at 3.17 to 3.24 Å)", "O2": "1 Ta at 1.99 Å, 1 In at 2.15 Å (Ta–O–In 158°) and 3 Sr (1 at 2.55, 1 at 2.78 and 1 at 2.86 Å)", "O3": "1 Ta at 1.99 Å, 1 In at 2.16 Å (Ta–O–In 157°) and 3 Sr (1 at 2.54, 1 at 2.77 and 1 at 2.86 Å)"}, "shortest_distances_of_other_pairs_Å": {"Sr–In": 3.39, "Sr–Ta": 3.39}, "lowest_mixture_of_other_formulas": [{"formula": "Sr5Ta4O15", "space_group": "P-3c1", "share_of_atoms": 0.4, "formation_energy_eV_per_atom": -3.329, "structure_is_from": "the Materials Project"}, {"formula": "SrIn2O4", "space_group": "Pnma", "share_of_atoms": 0.35, "formation_energy_eV_per_atom": -2.242, "structure_is_from": "the Materials Project"}, {"formula": "Sr4Ta2O9", "space_group": "P2_1/c", "share_of_atoms": 0.25, "formation_energy_eV_per_atom": -3.276, "structure_is_from": "Alexandria"}], "energy_above_that_mixture_meV_per_atom": -42}, "measured": ["Measured at an unlisted temperature: a = 5.734 Å, b = 5.740 Å, c = 9.930 Å and β = 125.25° (Physics and Chemistry of Minerals 40, 603, 2013; COD 1544359). The relaxed volume is 0.6% larger. In the measured cell, the relaxed fractional coordinates put every atom within 0.06 Å of its measured place.", "Measured: band gap 3.84 eV (powder, diffuse reflectance).", "Measured: volume 13.35 Å³/atom (diffraction)."], "structure": {"cell": {"a": 5.735, "b": 5.766, "c": 9.933, "beta": 125.19}, "sites": [["Sr", "4e", 0.2555, 0.0292, 0.7496], ["In", "2a", 0, 0, 0], ["Ta", "2d", 0.5, 0, 0.5], ["O", "4e", 0.1913, 0.0158, 0.2606], ["O", "4e", 0.2623, 0.7064, 0.0352], ["O", "4e", 0.3327, 0.2264, 0.0375]], "relaxed_in": "r²SCAN", "before_relaxation": {"source": "a measured one from the Crystallography Open Database", "space_group": "P2_1/c", "cell": {"a": 5.734, "b": 5.74, "c": 9.93, "beta": 125.25}, "sites": [["Sr", "4e", 0.25, 0.0234, 0.75], ["In", "2a", 0, 0, 0], ["Ta", "2d", 0.5, 0, 0.5], ["O", "4e", 0.1926, 0.0121, 0.2564], ["O", "4e", 0.2557, 0.7111, 0.0319], ["O", "4e", 0.3208, 0.2238, 0.0319]]}}, "notes_on_the_results": {"notes": ["Through its 10 O, Sr shares faces with 2 Sr, 2 In and 2 Ta, edges with 4 Sr, 2 In and 2 Ta, and corners with 8 Sr. Through its 6 O, In shares faces with 4 Sr, edges with 4 Sr, and corners with 6 Ta. Through its 6 O, Ta shares faces with 4 Sr, edges with 4 Sr, and corners with 6 In.", "The formation energy is relative to fcc Sr (ferromagnetic in r²SCAN, unlike the real metal; the moments lower that metal by about 8 meV per Sr atom), tetragonal In, bcc Ta and O₂ molecules.", "Another structure of this formula, one from the Materials Project in space group C2/m, lies 4 meV per atom above the crystal, which counts as a tie, and has nearly the same volume.", "The relaxed crystal is itself among the listed phases, one from the Materials Project, and the Materials Project or the COD lists a sample in its space group.", "No moments survive from a start with parallel spins.", "The band gap is indirect, from a point near k = (0.29, 0.27, −0.25) to Γ. The least direct gap lies at Γ. Here k is in the reciprocal axes of the conventional cell."]}, "run_times": {"relaxation_and_ground_state": ["r²SCAN single point, 3 runs (20 atoms): from 6 s (24 k-points) to 26 s (150 k-points) on 4 vCPUs, summing to 54 s.", "r²SCAN relaxation (20 atoms, 36 k-points, 4 steps): 13 s on 4 vCPUs (AMD EPYC 9R45).", "r²SCAN single point with band energies, 3 runs (20 atoms, 36 k-points): from 16 s (bands at 15 k-points) to 26 s (bands at 97 k-points) on 4 vCPUs (Intel Xeon), summing to 65 s.", "r²SCAN+SOC single point with band energies (20 atoms, 24 k-points, bands at 13 k-points): 3 s on one H100 GPU.", "Together these used 8.8 vCPU-minutes and 3 s of an H100."]}}